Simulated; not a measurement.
{"formula": "Y3Au3Sb4", "space_group": "I-43d", "property": "piezoelectric response", "method": {"name": "r²SCAN, from the Berry phases and stresses of strained cells, the Born charges and the vibrations at Γ, at 0 K", "program": "dft", "known_error": "In our tests of r²SCAN on three crystals like wurtzite, d₃₃ was 2 to 20% from the measured one, and a soft crystal's coefficients, or those whose electrons' and atoms' parts largely cancel, can be much further off."}, "notes": ["The coefficients are the independent ones of one domain, in Voigt's notation, with x along a and y in the plane of a and b. e is for a held strain, and d for a free crystal.", "The values leave out spin–orbit coupling."], "caution": "The crystal's structure or ground state is in some doubt; see the notes after the results.", "structure": {"cell": {"a": 9.908}, "sites": [["Y", "12a", 0.375, 0, 0.25], ["Au", "12b", 0.875, 0, 0.25], ["Sb", "16c", 0.0867, 0.0867, 0.0867]], "relaxed_in": "r²SCAN", "starting_structure": "a measured one from the Crystallography Open Database"}, "values": {"largest_longitudinal_e_C_per_m2": 1.09, "largest_longitudinal_d_pC_per_N": 12.5, "largest_shear_d_pC_per_N": 21.7, "size_of_hydrostatic_d_pC_per_N": 0.0, "largest_longitudinal_g_mV_m_per_N": 42.7, "largest_thickness_coupling_k2_percent": 2.9, "largest_shear_thickness_coupling_k2_percent": 6.9, "largest_clamped_film_e31f_C_per_m2": 1.07, "largest_harvesting_figure_GPa": 4.0, "e_C_per_m2": {"e14": -0.94}, "d_pC_per_N": {"d14": -21.7}, "elastic_constants_GPa": {"C11": 142, "C12": 58.8, "C44": 43.4}}, "ground_state": {"method": "r²SCAN", "program": "dft", "energy_above_hull_meV_per_atom": 0, "magnetic_order": "none"}, "notes_on_the_results": {"notes": ["The longitudinal e is largest in size along [111], at −1.09 C/m². Of that, −0.22 comes from the electrons with the atoms held, and −0.87 from the atoms' shifts, to which the vibration at 135 cm⁻¹ (60% Y and 38% Sb, by kinetic energy) gives −0.61.", "A plate's most nearly longitudinal thickness vibration has a coupling k² of up to 2.9%, with the plate's normal along [111]. Along it, the static permittivity with the cell held is 30.8, and the stiffness against stretching is 144 GPa. A shear thickness vibration's k² is up to 6.9%, with the normal along [110]. Its motion is along (x, y, z) = (0.00, 0.00, 1.00), with an e of 0.94 C/m² in size and a stiffness at zero field of 43.4 GPa. The static permittivity along that normal is 30.8.", "In a film that its substrate holds in the plane, the transverse coefficient e₃₁,f, which is the charge on its faces for a stretch in the plane, is up to 1.07 C/m² in size, with the film's normal along (x, y, z) = (0.45, 0.45, 0.77). With that normal, e₃₁,f is +1.07 C/m² for a stretch along (x, y, z) = (0.71, −0.71, 0.00), against +0.49 for one across that. Of the +1.07, +0.22 comes from the electrons with the atoms held, and +0.85 from the atoms' shifts, to which the vibration at 135 cm⁻¹ (60% Y and 38% Sb, by kinetic energy) gives +0.60. The harvesting figure e₃₁,f²/ε is up to 4.0 GPa, with the normal along (x, y, z) = (0.45, 0.45, 0.77), where the film's relative permittivity is 32.0.", "In size, the largest longitudinal d is 12.5 pC/N, along [111]. The largest voltage coefficient g of a plate with electrodes on its faces, which is d over the free crystal's permittivity, both along its normal, is 42.7 mV m/N, along [111]. The largest shear coefficient of any cut is 21.7 pC/N in size, with the field along [001], and the shear in the plane normal to the field. The crystal isn't polar, so an equal pressure on all sides gives no polarisation.", "The remaining notes are on the crystal's structure and ground state.", "Without spin–orbit coupling, a narrow gap in r²SCAN of a compound of Sb, Te, Hg or Tl can be too wide as well as too narrow."]}, "run_times": {"this_property": ["r²SCAN DFPT Γ-point phonons, permittivity and Born charges with their ground state (20 atoms, 4×4×4 k-mesh, further k-points of its own for the field's response): 4.9 min on 16 vCPUs (AMD EPYC).", "r²SCAN single point with Berry-phase polarisation, 3 runs (20 atoms, 6×6×6 k-mesh): 2.5 to 3.7 min each on 16 vCPUs (AMD EPYC), summing to 9.6 min.", "Together these used 3.9 vCPU-hours."]}}